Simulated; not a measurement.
{"formula": "BaSrMnS3", "space_group": "Pnma", "property": "altermagnetism and spin splitting", "method": {"name": "r²SCAN+rVV10", "program": "dft", "known_error": "Its classing of a given order agreed with a second analysis for all 137 antiferromagnets in our tests, so it is as sure as the calculated order and structure."}, "notes": ["The remaining notes are on the crystal's structure and ground state.", "Without a U, the gap in r²SCAN+rVV10 of a compound with moments on an open d shell can be several times too narrow.", "r²SCAN+rVV10 can choose the wrong magnetic order, or give one to a crystal that really has none."], "structure": {"cell": {"a": 8.711, "b": 4.268, "c": 16.309}, "sites": [["Ba", "4c", 0.0788, 0.25, 0.208], ["Sr", "4c", 0.2482, 0.25, 0.9559], ["Mn", "4c", 0.1234, 0.25, 0.6298], ["S", "4c", 0.1847, 0.25, 0.7741], ["S", "4c", 0.3671, 0.25, 0.5629], ["S", "4c", 0.4999, 0.25, 0.0978]], "relaxed_in": "r²SCAN+rVV10", "starting_structure": "a calculated one from the Open Quantum Materials Database"}, "values": {"is_altermagnet": false, "largest_spin_moment_within_a_sphere_μB": 4.08, "best_other_order_less_best_altermagnet_meV_per_magnetic_atom": -51}, "ground_state": {"method": "r²SCAN+rVV10", "program": "dft", "energy_above_hull_meV_per_atom": 29, "magnetic_order": "antiferromagnetic"}, "notes_on_the_results": {"notes": ["In the calculated order, spins are opposed in all of the Mn–Mn pairs at 4.27 Å and in half at 5.20 Å. The real crystal's pattern can be another.", "It isn't an altermagnet, since a translation takes one spin's atoms to the other's, which makes the two spins' bands the same at every k-point. Of the orders that were searched, the best altermagnet lies 51 meV per Mn higher. That compares the best order of each sort on the structure and k-points of the search's rougher runs, and so leaves out what each gains by relaxing."]}}